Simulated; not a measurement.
{"material": "amorphous SiO₂/largely crystalline HfO₂ with an oxide layer of 50% Al and 50% Hg", "family": "dipole layers between amorphous silica and largely crystalline hafnia", "design": {"dopant": "Hg", "codopant": "Al", "share": 50}, "added_cations_1e14_per_cm2": {"Al": 3.63, "Hg": 3.63}, "method": "Learned potentials made this structure. NEP89 quenched the two films, and PET-MAD relaxed them, and then, with every mass set to 25 u, melted the middle of the stack at 5000 K, held it at 3200 K for 4.5 ps, cooled it to 1400 K in 9 ps and then to 100 K, and relaxed it. r²SCAN at 500 eV (PAW, Γ point, dipole correction) then relaxed it for up to 12 steps, towards 0.12 eV/Å. Atoms tagged 0 stayed where the potentials put them, and those tagged 2 moved as one body. The undoped stacks' and crystalline oxides' values were calculated beforehand in the DFT code, with the same PAW files. A threshold shift is the vacuum step of a blank, which is the same stack with a layer of HfO₂, less this stack's.", "check_against_measurements": "This method missed its check: for six elements, differences between mean shifts were 0.32 V off, where 0.25 was allowed and predicting no change gives 0.44. That supports a large change's direction, and not its size. The other quantities are unchecked. Measured with Al alone, in other stacks: +40 mV for each 10¹⁴/cm² (Suarez-Segovia et al., IEEE Electron Device Letters), and +0.12 V for 0.56 nm of its oxide (Zheng et al., IEEE Transactions on Electron Devices, 2022). No measured shift was compared for Hg.", "limits": "There is no silicon channel, gate metal or fixed charge, and the layer was put at the interface by hand. The potentials have no explicit long-range electrostatics. PET-MAD's energies favour large dipoles more than r²SCAN's do, so it probably exaggerates differences between layers. The slab's free faces can set its gap. The melt's height is fixed by an assumed volume for each oxide, which the added thickness mostly repeats.", "note": "This is one small glass. Its step scatters from glass to glass by 0.6 to 1.2 V, depending on the layer, so only the mean of many is a prediction. A state's shares are as the DFT code divides it among the atoms, and another division would give other shares.", "zero_of_the_shifts": "The blank only adds HfO₂ to HfO₂, which should shift nothing, yet its vacuum step lies 0.26 ± 0.05 V from that of the stack with no layer, for an unknown cause. So the zero of these shifts is unsure by about that much, and those from the blank were mostly more negative than the measured ones.", "threshold_shift_of_all_cells_V": {"mean": -0.323, "standard_error": 0.075, "cells": 103, "mean_from_the_stack_with_no_layer": -0.052}, "r2SCAN": {"vacuum_step_hafnia_less_silica_eV": -1.268, "slab_gap_eV": 2.788, "highest_filled_state_shares": {"O": 0.87, "Si": 0.0, "Hf": 0.01, "Hg": 0.11, "Al": 0.0}, "lowest_empty_state_shares": {"O": 0.53, "Si": 0.01, "Hf": 0.05, "Hg": 0.4, "Al": 0.0}, "threshold_shift_V": -0.434, "largest_force_left_eV_per_angstrom": 0.092, "dopants": {"Al": {"effective_coordination_number": 4.15, "oxygen_bond_angstrom": 1.775, "share_of_its_oxygens_on_Si": 0.41, "share_of_its_oxygens_on_Hf": 0.59}, "Hg": {"effective_coordination_number": 2.17, "oxygen_bond_angstrom": 2.063, "share_of_its_oxygens_on_Si": 0.17, "share_of_its_oxygens_on_Hf": 0.83}}, "Si_O_Si_bridges": 43, "oxygens_on_one_Si": 9, "O_O_bonds": 0}, "structure_from_the_learned_potentials": {"cell_angstrom": [10.5, 10.5, 29.0], "elements": "O O O O O Si Si Si Si O Si Si O O O O O O O O Si Si O O Si Si O O O O Si O O Si Si O O Si O O Si Si Si Si O Si O O O O O O Si Si O O O Si O O O O O Si O O O O O Si O O Hf O Hf Hf Hf Hf O O O O O O O O O O O Hf O O O O O O O O O O O O O O Hf Hf Hf O O O O O Hf Hf Hf O O O O O Hf Hf Hf Hf Hf Hf O Hf O Hf Hf O O O O O Hf Hf O O Hf O O O Hg Hg O O O Al O Hg Al Hg O O O Al O O Al O", "tags": "011010011110010011100101011000111100001111111011100001110000000000111001221111211121211221222121121212211212212121211212122122221122111121222112111111111111111111", "positions_angstrom": [[1.5, 6.109, 8.813], [0.014, 2.409, 11.442], [1.11, 0.076, 11.487], [9.453, 1.032, 5.486], [9.601, 8.816, 11.759], [4.208, 8.184, 6.492], [9.647, 2.476, 6.281], [9.525, 7.148, 11.967], [0.039, 9.646, 10.763], [3.89, 9.277, 10.853], [7.097, 3.848, 9.635], [3.072, 6.487, 8.68], [7.533, 4.379, 8.183], [0.282, 6.847, 12.976], [8.498, 3.562, 5.868], [2.8, 2.696, 7.805], [2.253, 1.755, 10.062], [4.064, 4.37, 11.802], [5.343, 7.368, 12.183], [9.347, 2.106, 7.844], [7.524, 4.675, 6.596], [9.036, 1.838, 11.147], [7.769, 8.031, 7.925], [3.944, 3.582, 14.445], [6.704, 9.218, 7.955], [0.258, 7.114, 9.175], [8.146, 6.729, 12.583], [3.265, 4.152, 5.721], [8.193, 6.123, 6.212], [9.105, 8.671, 5.685], [3.131, 3.884, 13.044], [6.013, 3.107, 15.897], [9.432, 0.423, 10.041], [5.179, 4.404, 15.216], [9.963, 10.041, 5.998], [0.976, 9.902, 5.478], [5.645, 8.907, 6.77], [2.952, 1.328, 8.67], [5.884, 0.492, 11.154], [2.345, 2.501, 12.592], [5.54, 3.869, 11.358], [3.997, 7.726, 11.421], [1.482, 1.682, 11.473], [1.833, 6.706, 13.466], [9.874, 6.563, 10.433], [2.338, 2.895, 6.249], [8.254, 1.279, 12.388], [3.682, 6.736, 10.153], [6.776, 4.905, 10.864], [3.351, 7.867, 7.845], [0.69, 3.065, 6.117], [9.98, 10.101, 7.62], [4.397, 5.188, 6.359], [5.005, 10.211, 10.113], [5.93, 9.121, 9.342], [2.123, 5.097, 13.39], [5.934, 4.643, 6.156], [2.359, 10.478, 6.093], [3.961, 5.355, 7.928], [3.424, 9.337, 5.671], [2.252, 0.192, 7.726], [2.692, 1.472, 5.499], [4.458, 0.77, 8.934], [8.807, 7.499, 6.818], [10.143, 7.243, 7.681], [4.354, 6.725, 5.744], [0.651, 8.659, 9.65], [8.246, 2.772, 10.118], [5.616, 3.158, 9.833], [9.003, 0.622, 8.401], [7.481, 0.161, 7.972], [2.727, 7.559, 12.443], [3.937, 5.001, 23.093], [5.087, 3.25, 23.518], [8.176, 8.429, 19.355], [5.654, 3.297, 18.067], [7.743, 8.878, 16.033], [0.199, 10.235, 18.324], [10.337, 3.26, 23.522], [9.379, 10.233, 19.872], [4.394, 1.539, 17.62], [3.961, 3.478, 19.169], [2.645, 3.257, 23.468], [9.266, 3.453, 19.273], [5.408, 5.001, 21.704], [10.153, 3.539, 16.152], [9.243, 6.703, 19.229], [5.406, 8.503, 21.701], [10.334, 10.258, 23.517], [4.664, 0.675, 15.622], [7.892, 10.257, 23.467], [7.934, 8.507, 21.51], [5.408, 1.504, 21.699], [4.113, 10.16, 19.237], [2.642, 10.254, 23.464], [5.942, 10.098, 16.681], [1.226, 5.002, 17.861], [2.686, 1.509, 21.509], [9.501, 7.681, 15.49], [2.684, 8.508, 21.504], [1.629, 8.795, 17.591], [5.084, 10.253, 23.514], [5.082, 6.751, 23.516], [6.857, 4.994, 17.922], [5.479, 6.608, 17.962], [1.272, 10.259, 21.991], [2.973, 1.496, 19.277], [7.935, 5.005, 21.512], [10.333, 6.756, 23.518], [4.062, 6.477, 19.378], [7.89, 6.76, 23.467], [9.207, 9.045, 17.696], [6.526, 3.253, 21.992], [8.24, 1.495, 19.449], [1.276, 3.26, 21.993], [1.63, 10.203, 19.837], [6.7, 6.752, 19.88], [7.937, 1.509, 21.511], [6.796, 10.225, 19.712], [7.894, 3.257, 23.469], [2.554, 5.072, 19.426], [3.935, 8.502, 23.09], [9.185, 8.506, 23.095], [8.107, 5.134, 19.488], [6.522, 6.753, 21.993], [9.188, 5.006, 23.096], [2.641, 6.758, 23.46], [3.94, 1.503, 23.093], [1.611, 6.857, 19.881], [0.286, 3.098, 17.989], [6.523, 10.254, 21.992], [0.157, 8.508, 21.705], [1.528, 3.21, 19.831], [6.738, 3.271, 19.891], [4.685, 5.033, 16.689], [5.929, 5.41, 14.255], [9.189, 1.508, 23.096], [2.882, 8.405, 19.248], [0.158, 1.512, 21.705], [2.686, 5.003, 21.507], [1.271, 6.757, 21.989], [3.28, 9.894, 15.456], [1.585, 1.452, 17.859], [0.156, 5.007, 21.703], [0.096, 6.427, 16.732], [0.291, 2.024, 14.994], [5.762, 0.698, 14.051], [6.917, 7.981, 17.726], [6.062, 2.935, 12.527], [6.548, 6.865, 13.356], [6.827, 1.608, 18.043], [0.081, 9.28, 14.609], [5.641, 0.164, 18.36], [7.682, 1.855, 15.513], [6.746, 8.011, 14.667], [2.064, 7.271, 14.999], [8.587, 0.074, 15.365], [6.463, 1.25, 12.559], [9.586, 1.375, 17.909], [0.976, 0.487, 13.986], [2.765, 8.417, 16.182], [3.97, 7.891, 17.37]]}, "structure_after_r2SCAN": {"cell_angstrom": [10.5, 10.5, 29.0], "elements": "O O O O O Si Si Si Si O Si Si O O O O O O O O Si Si O O Si Si O O O O Si O O Si Si O O Si O O Si Si Si Si O Si O O O O O O Si Si O O O Si O O O O O Si O O O O O Si O O Hf O Hf Hf Hf Hf O O O O O O O O O O O Hf O O O O O O O O O O O O O O Hf Hf Hf O O O O O Hf Hf Hf O O O O O Hf Hf Hf Hf Hf Hf O Hf O Hf Hf O O O O O Hf Hf O O Hf O O O Hg Hg O O O Al O Hg Al Hg O O O Al O O Al O", "tags": "011010011110010011100101011000111100001111111011100001110000000000111001221111211121211221222121121212211212212121211212122122221122111121222112111111111111111111", "positions_angstrom": [[1.5, 6.109, 8.813], [0.006, 2.395, 11.399], [1.09, 0.03, 11.45], [9.453, 1.032, 5.486], [9.533, 8.807, 11.689], [4.208, 8.184, 6.492], [9.647, 2.476, 6.281], [9.456, 7.14, 11.892], [0.01, 9.624, 10.724], [3.834, 9.318, 10.803], [7.078, 3.848, 9.618], [3.072, 6.487, 8.68], [7.533, 4.379, 8.183], [0.208, 6.817, 12.882], [8.498, 3.562, 5.868], [2.8, 2.696, 7.805], [2.229, 1.713, 10.054], [4.018, 4.374, 11.706], [5.286, 7.453, 12.116], [9.347, 2.106, 7.844], [7.524, 4.675, 6.596], [9.024, 1.847, 11.121], [7.769, 8.031, 7.925], [3.862, 3.593, 14.345], [6.704, 9.218, 7.955], [0.252, 7.099, 9.161], [8.074, 6.723, 12.491], [3.265, 4.152, 5.721], [8.193, 6.123, 6.212], [9.105, 8.671, 5.685], [3.073, 3.899, 12.938], [5.978, 3.246, 15.734], [9.42, 0.421, 10.028], [5.084, 4.476, 15.055], [9.963, 10.041, 5.998], [0.976, 9.902, 5.478], [5.645, 8.907, 6.77], [2.952, 1.328, 8.67], [5.919, 0.464, 11.09], [2.335, 2.496, 12.531], [5.499, 3.874, 11.294], [3.933, 7.775, 11.37], [1.455, 1.636, 11.467], [1.754, 6.713, 13.352], [9.82, 6.547, 10.375], [2.338, 2.895, 6.249], [8.23, 1.291, 12.352], [3.677, 6.74, 10.139], [6.723, 4.92, 10.817], [3.351, 7.867, 7.845], [0.69, 3.065, 6.117], [9.98, 10.101, 7.62], [4.397, 5.188, 6.359], [4.998, 10.198, 10.079], [5.911, 9.089, 9.327], [2.065, 5.111, 13.264], [5.934, 4.643, 6.156], [2.359, 10.478, 6.093], [3.961, 5.355, 7.928], [3.424, 9.337, 5.671], [2.252, 0.192, 7.726], [2.692, 1.472, 5.499], [4.458, 0.77, 8.934], [8.807, 7.499, 6.818], [10.143, 7.243, 7.681], [4.354, 6.725, 5.744], [0.648, 8.635, 9.636], [8.238, 2.787, 10.1], [5.605, 3.141, 9.785], [9.003, 0.622, 8.401], [7.481, 0.161, 7.972], [2.635, 7.598, 12.346], [3.838, 5.121, 22.837], [4.988, 3.37, 23.262], [8.08, 8.547, 19.115], [5.551, 3.414, 17.863], [7.647, 8.994, 15.824], [0.095, 10.367, 18.072], [10.238, 3.38, 23.266], [9.285, 10.366, 19.624], [4.28, 1.65, 17.387], [3.849, 3.58, 18.942], [2.546, 3.378, 23.213], [9.162, 3.573, 19.038], [5.308, 5.121, 21.448], [9.985, 3.774, 15.962], [9.142, 6.827, 18.969], [5.307, 8.623, 21.446], [10.234, 10.379, 23.261], [4.498, 0.738, 15.428], [7.792, 10.377, 23.211], [7.834, 8.627, 21.254], [5.309, 1.624, 21.443], [4.007, 10.281, 19.006], [2.543, 10.375, 23.208], [5.814, 10.193, 16.467], [1.138, 5.116, 17.603], [2.587, 1.63, 21.254], [9.451, 7.872, 15.239], [2.585, 8.628, 21.249], [1.521, 8.921, 17.355], [4.985, 10.374, 23.258], [4.982, 6.872, 23.261], [6.753, 5.118, 17.689], [5.387, 6.733, 17.741], [1.173, 10.38, 21.736], [2.857, 1.615, 19.026], [7.836, 5.126, 21.256], [10.234, 6.876, 23.262], [3.967, 6.588, 19.149], [7.791, 6.88, 23.212], [9.09, 9.187, 17.453], [6.426, 3.374, 21.736], [8.143, 1.616, 19.198], [1.176, 3.38, 21.738], [1.52, 10.332, 19.585], [6.604, 6.871, 19.636], [7.838, 1.629, 21.255], [6.693, 10.337, 19.475], [7.795, 3.377, 23.213], [2.461, 5.192, 19.169], [3.835, 8.623, 22.834], [9.086, 8.626, 22.839], [8.016, 5.26, 19.237], [6.422, 6.873, 21.737], [9.089, 5.126, 22.84], [2.541, 6.878, 23.204], [3.841, 1.623, 22.837], [1.512, 6.974, 19.623], [0.182, 3.233, 17.757], [6.424, 10.375, 21.736], [0.057, 8.628, 21.449], [1.414, 3.336, 19.575], [6.64, 3.397, 19.644], [4.565, 5.136, 16.492], [5.809, 5.432, 14.038], [9.089, 1.629, 22.84], [2.774, 8.52, 19.008], [0.059, 1.632, 21.45], [2.586, 5.123, 21.252], [1.171, 6.877, 21.733], [3.122, 9.962, 15.188], [1.479, 1.587, 17.598], [0.057, 5.128, 21.447], [-0.004, 6.527, 16.453], [0.09, 2.267, 14.792], [5.659, 0.736, 13.92], [6.805, 8.12, 17.516], [6.025, 2.943, 12.461], [6.483, 6.884, 13.236], [6.709, 1.713, 17.82], [-0.008, 9.499, 14.444], [5.532, 0.271, 18.134], [7.561, 1.959, 15.326], [6.644, 7.974, 14.583], [1.985, 7.279, 14.87], [8.437, 0.184, 15.086], [6.442, 1.265, 12.479], [9.479, 1.507, 17.647], [0.809, 0.734, 13.805], [2.654, 8.502, 15.972], [3.869, 8.014, 17.154]]}, "run_times": ["melt and quench of 2 cells with the learned potential PET-MAD, 64 runs (162 atoms): 2,296 to 6,358 s each on 4 vCPUs (AMD EPYC, Intel Xeon).", "r²SCAN relaxation, 126 runs (162 atoms): 115 to 1,462 s each on 16 vCPUs (AMD EPYC, Intel Xeon).", "HSE06 single point, 4 runs (162 atoms): 617 to 666 s each on 16 vCPUs (AMD EPYC)."]}